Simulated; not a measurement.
{"formula": "Ca4Al2(CO3)(OH)12·5H2O", "space_group": "P1", "property": "electric field gradients and quadrupole couplings", "method": {"name": "r²SCAN+rVV10", "program": "dft", "known_error": "In our tests on 74 crystals, 83 quadrupole couplings of various elements lay typically 10% from the measured ones, and within 25% four times in five, though small ones can be far off."}, "notes": ["The gradients are for atoms at rest. Vzz is the tensor's principal value of largest size. A coupling is the size of eQVzz/h, for the isotope's tabulated quadrupole moment Q (Stone, IAEA, INDC(NDS)-0833, 2021). A site's number counts its element's sites in the structure's order.", "Our tests had no ²H. Where water or a CH₃, NH₃ or NH₄ group turns, a measured coupling is an average, and can be far smaller.", "The remaining notes are on the crystal's structure and ground state.", "The gap in r²SCAN+rVV10 is typically 20 to 30% too narrow, by our tests."], "caution": "Some of these results are doubtful; see the notes after them.", "values": {"sites": {"Ca1": {"Vzz_1e21_V_per_m2": 1.2, "asymmetry": 0.31, "isotope": "43Ca", "quadrupole_coupling_size_MHz": 1.18, "highest_NQR_line_MHz": 0.251}, "Ca2": {"Vzz_1e21_V_per_m2": 1.58, "asymmetry": 0.26, "isotope": "43Ca", "quadrupole_coupling_size_MHz": 1.56, "highest_NQR_line_MHz": 0.332}, "Ca3": {"Vzz_1e21_V_per_m2": 1.13, "asymmetry": 0.37, "isotope": "43Ca", "quadrupole_coupling_size_MHz": 1.12, "highest_NQR_line_MHz": 0.236}, "Ca4": {"Vzz_1e21_V_per_m2": 1.35, "asymmetry": 0.2, "isotope": "43Ca", "quadrupole_coupling_size_MHz": 1.33, "highest_NQR_line_MHz": 0.284}, "Al1": {"Vzz_1e21_V_per_m2": 0.56, "asymmetry": 0.19, "Vzz_axis": "at 84° to its shortest bond (to O)", "isotope": "27Al", "quadrupole_coupling_size_MHz": 1.97, "highest_NQR_line_MHz": 0.587}, "Al2": {"Vzz_1e21_V_per_m2": -0.6, "asymmetry": 0.4, "Vzz_axis": "towards a neighbouring O", "isotope": "27Al", "quadrupole_coupling_size_MHz": 2.13, "highest_NQR_line_MHz": 0.621}, "H1": {"Vzz_1e21_V_per_m2": 4.06, "asymmetry": 0.07, "isotope": "2H", "quadrupole_coupling_size_MHz": 0.28, "highest_NQR_line_MHz": 0.215}, "H2": {"Vzz_1e21_V_per_m2": 4.04, "asymmetry": 0.03, "isotope": "2H", "quadrupole_coupling_size_MHz": 0.279, "highest_NQR_line_MHz": 0.211}, "H3": {"Vzz_1e21_V_per_m2": 4.15, "asymmetry": 0.03, "isotope": "2H", "quadrupole_coupling_size_MHz": 0.286, "highest_NQR_line_MHz": 0.217}, "H4": {"Vzz_1e21_V_per_m2": 4.02, "asymmetry": 0.09, "isotope": "2H", "quadrupole_coupling_size_MHz": 0.278, "highest_NQR_line_MHz": 0.214}, "H5": {"Vzz_1e21_V_per_m2": 3.89, "asymmetry": 0.03, "isotope": "2H", "quadrupole_coupling_size_MHz": 0.269, "highest_NQR_line_MHz": 0.204}, "H6": {"Vzz_1e21_V_per_m2": 4.59, "asymmetry": 0.02, "isotope": "2H", "quadrupole_coupling_size_MHz": 0.317, "highest_NQR_line_MHz": 0.24}, "H7": {"Vzz_1e21_V_per_m2": 2.8, "asymmetry": 0.15, "isotope": "2H", "quadrupole_coupling_size_MHz": 0.193, "highest_NQR_line_MHz": 0.152}, "H8": {"Vzz_1e21_V_per_m2": 2.86, "asymmetry": 0.15, "isotope": "2H", "quadrupole_coupling_size_MHz": 0.198, "highest_NQR_line_MHz": 0.156}, "H9": {"Vzz_1e21_V_per_m2": 3.03, "asymmetry": 0.11, "isotope": "2H", "quadrupole_coupling_size_MHz": 0.21, "highest_NQR_line_MHz": 0.163}, "H10": {"Vzz_1e21_V_per_m2": 3.9, "asymmetry": 0.03, "isotope": "2H", "quadrupole_coupling_size_MHz": 0.269, "highest_NQR_line_MHz": 0.204}, "H11": {"Vzz_1e21_V_per_m2": 4.54, "asymmetry": 0.03, "isotope": "2H", "quadrupole_coupling_size_MHz": 0.314, "highest_NQR_line_MHz": 0.238}, "H12": {"Vzz_1e21_V_per_m2": 4.12, "asymmetry": 0.09, "isotope": "2H", "quadrupole_coupling_size_MHz": 0.285, "highest_NQR_line_MHz": 0.22}, "H13": {"Vzz_1e21_V_per_m2": 3.67, "asymmetry": 0.11, "isotope": "2H", "quadrupole_coupling_size_MHz": 0.254, "highest_NQR_line_MHz": 0.197}, "H14": {"Vzz_1e21_V_per_m2": 4.32, "asymmetry": 0.03, "isotope": "2H", "quadrupole_coupling_size_MHz": 0.299, "highest_NQR_line_MHz": 0.227}, "H15": {"Vzz_1e21_V_per_m2": 4.23, "asymmetry": 0.03, "isotope": "2H", "quadrupole_coupling_size_MHz": 0.293, "highest_NQR_line_MHz": 0.222}, "H16": {"Vzz_1e21_V_per_m2": 2.55, "asymmetry": 0.13, "isotope": "2H", "quadrupole_coupling_size_MHz": 0.176, "highest_NQR_line_MHz": 0.138}, "H17": {"Vzz_1e21_V_per_m2": 4.46, "asymmetry": 0.03, "isotope": "2H", "quadrupole_coupling_size_MHz": 0.308, "highest_NQR_line_MHz": 0.233}, "H18": {"Vzz_1e21_V_per_m2": 3.26, "asymmetry": 0.13, "isotope": "2H", "quadrupole_coupling_size_MHz": 0.225, "highest_NQR_line_MHz": 0.176}, "H19": {"Vzz_1e21_V_per_m2": 4.05, "asymmetry": 0.03, "isotope": "2H", "quadrupole_coupling_size_MHz": 0.28, "highest_NQR_line_MHz": 0.212}, "H20": {"Vzz_1e21_V_per_m2": 4.05, "asymmetry": 0.01, "isotope": "2H", "quadrupole_coupling_size_MHz": 0.28, "highest_NQR_line_MHz": 0.211}, "H21": {"Vzz_1e21_V_per_m2": 4.61, "asymmetry": 0.02, "isotope": "2H", "quadrupole_coupling_size_MHz": 0.318, "highest_NQR_line_MHz": 0.24}, "H22": {"Vzz_1e21_V_per_m2": 2.49, "asymmetry": 0.17, "isotope": "2H", "quadrupole_coupling_size_MHz": 0.172, "highest_NQR_line_MHz": 0.136}, "C": {"Vzz_1e21_V_per_m2": 3.0, "asymmetry": 0.14}, "O1": {"Vzz_1e21_V_per_m2": 11.4, "asymmetry": 0.32, "isotope": "17O", "quadrupole_coupling_size_MHz": 7.09, "highest_NQR_line_MHz": 2.08}, "O2": {"Vzz_1e21_V_per_m2": 12.0, "asymmetry": 0.91, "isotope": "17O", "quadrupole_coupling_size_MHz": 7.41, "highest_NQR_line_MHz": 1.99}, "O3": {"Vzz_1e21_V_per_m2": -12.9, "asymmetry": 0.89, "isotope": "17O", "quadrupole_coupling_size_MHz": 7.99, "highest_NQR_line_MHz": 2.15}, "O4": {"Vzz_1e21_V_per_m2": 13.5, "asymmetry": 0.26, "isotope": "17O", "quadrupole_coupling_size_MHz": 8.34, "highest_NQR_line_MHz": 2.47}, "O5": {"Vzz_1e21_V_per_m2": 11.0, "asymmetry": 0.33, "isotope": "17O", "quadrupole_coupling_size_MHz": 6.79, "highest_NQR_line_MHz": 2.0}, "O6": {"Vzz_1e21_V_per_m2": 11.0, "asymmetry": 0.34, "isotope": "17O", "quadrupole_coupling_size_MHz": 6.79, "highest_NQR_line_MHz": 1.99}, "O7": {"Vzz_1e21_V_per_m2": -12.4, "asymmetry": 0.8, "isotope": "17O", "quadrupole_coupling_size_MHz": 7.66, "highest_NQR_line_MHz": 2.09}, "O8": {"Vzz_1e21_V_per_m2": 13.2, "asymmetry": 0.28, "isotope": "17O", "quadrupole_coupling_size_MHz": 8.18, "highest_NQR_line_MHz": 2.42}, "O9": {"Vzz_1e21_V_per_m2": -10.8, "asymmetry": 0.92, "isotope": "17O", "quadrupole_coupling_size_MHz": 6.68, "highest_NQR_line_MHz": 1.79}, "O10": {"Vzz_1e21_V_per_m2": 12.5, "asymmetry": 0.28, "isotope": "17O", "quadrupole_coupling_size_MHz": 7.75, "highest_NQR_line_MHz": 2.29}, "O11": {"Vzz_1e21_V_per_m2": 12.2, "asymmetry": 0.28, "isotope": "17O", "quadrupole_coupling_size_MHz": 7.53, "highest_NQR_line_MHz": 2.22}, "O12": {"Vzz_1e21_V_per_m2": -13.5, "asymmetry": 0.89, "isotope": "17O", "quadrupole_coupling_size_MHz": 8.36, "highest_NQR_line_MHz": 2.25}, "O13": {"Vzz_1e21_V_per_m2": 13.0, "asymmetry": 0.29, "isotope": "17O", "quadrupole_coupling_size_MHz": 8.06, "highest_NQR_line_MHz": 2.38}, "O14": {"Vzz_1e21_V_per_m2": 11.6, "asymmetry": 0.35, "isotope": "17O", "quadrupole_coupling_size_MHz": 7.16, "highest_NQR_line_MHz": 2.1}, "O15": {"Vzz_1e21_V_per_m2": 12.3, "asymmetry": 0.89, "isotope": "17O", "quadrupole_coupling_size_MHz": 7.6, "highest_NQR_line_MHz": 2.05}, "O16": {"Vzz_1e21_V_per_m2": 11.5, "asymmetry": 0.32, "isotope": "17O", "quadrupole_coupling_size_MHz": 7.11, "highest_NQR_line_MHz": 2.09}, "O17": {"Vzz_1e21_V_per_m2": -11.8, "asymmetry": 0.98, "isotope": "17O", "quadrupole_coupling_size_MHz": 7.31, "highest_NQR_line_MHz": 1.94}, "O18": {"Vzz_1e21_V_per_m2": 13.2, "asymmetry": 0.27, "isotope": "17O", "quadrupole_coupling_size_MHz": 8.19, "highest_NQR_line_MHz": 2.42}, "O19": {"Vzz_1e21_V_per_m2": -12.0, "asymmetry": 0.97, "isotope": "17O", "quadrupole_coupling_size_MHz": 7.44, "highest_NQR_line_MHz": 1.98}, "O20": {"Vzz_1e21_V_per_m2": 11.7, "asymmetry": 0.28, "isotope": "17O", "quadrupole_coupling_size_MHz": 7.27, "highest_NQR_line_MHz": 2.15}}}, "structure": {"cell": {"a": 5.716, "b": 8.35, "c": 9.65, "alpha": 65.93, "beta": 82.24, "gamma": 81.07}, "sites": [["Ca", "1a", 0, 0, 0], ["Ca", "1a", 0.0386, 0.239, 0.611], ["Ca", "1a", 0.5039, 0.5049, 0.4966], ["Ca", "1a", 0.5454, 0.7385, 0.1036], ["Al", "1a", 0.0262, 0.6182, 0.3017], ["Al", "1a", 0.5173, 0.1233, 0.8056], ["H", "1a", -0.0051, 0.5984, 0.8359], ["H", "1a", 0.0025, 0.6216, 0.5596], ["H", "1a", 0.0545, 0.6339, 0.0329], ["H", "1a", 0.0825, 0.2534, 0.121], ["H", "1a", 0.1911, 0.3427, 0.8411], ["H", "1a", 0.2098, 0.878, 0.2984], ["H", "1a", 0.2428, 0.1244, 0.3372], ["H", "1a", 0.2581, 0.6175, 0.7777], ["H", "1a", 0.312, 0.8334, 0.5721], ["H", "1a", 0.3459, 0.3963, 0.2669], ["H", "1a", 0.361, 0.8599, 0.8031], ["H", "1a", 0.4692, 0.4863, 0.9784], ["H", "1a", 0.5092, 0.1275, 0.2949], ["H", "1a", 0.5431, 0.1322, 0.5371], ["H", "1a", 0.4864, 0.1034, 0.0769], ["H", "1a", 0.5804, 0.7617, 0.6176], ["H", "1a", 0.6811, 0.3903, 0.8], ["H", "1a", 0.7212, 0.4089, 0.0355], ["H", "1a", 0.7095, 0.8374, 0.3437], ["H", "1a", 0.8377, 0.9098, 0.7586], ["H", "1a", 0.849, 0.3566, 0.308], ["H", "1a", 0.8803, 0.147, 0.2315], ["C", "1a", 0.9028, 0.945, 0.5038], ["O", "1a", 0.0891, 0.5498, 0.508], ["O", "1a", 0.1004, 0.006, 0.4983], ["O", "1a", 0.1538, 0.5522, 0.8683], ["O", "1a", 0.1774, 0.8315, 0.2277], ["O", "1a", 0.2075, 0.2311, 0.83], ["O", "1a", 0.3368, 0.5085, 0.2762], ["O", "1a", 0.3587, 0.1808, 0.2499], ["O", "1a", 0.3689, 0.9094, 0.8763], ["O", "1a", 0.4209, 0.7248, 0.6188], ["O", "1a", 0.4538, 0.1919, 0.5977], ["O", "1a", 0.5838, 0.053, 0.0117], ["O", "1a", 0.6257, 0.5186, 0.9755], ["O", "1a", 0.6662, 0.3372, 0.7303], ["O", "1a", 0.7158, 0.733, 0.3225], ["O", "1a", 0.7636, 0.0273, 0.3957], ["O", "1a", 0.8265, 0.0106, 0.7854], ["O", "1a", 0.8462, 0.8053, 0.6168], ["O", "1a", 0.8751, 0.4059, 0.378], ["O", "1a", 0.9253, 0.2227, 0.1223], ["O", "1a", 0.9588, 0.687, 0.0968]], "relaxed_in": "r²SCAN+rVV10", "starting_structure": "a measured one from the Crystallography Open Database"}, "ground_state": {"method": "r²SCAN+rVV10", "program": "dft", "energy_above_hull_meV_per_atom": 0, "magnetic_order": "none"}, "notes_on_the_results": {"notes": ["By Löwdin's projections, Al1's p orbital along the axis of Vzz holds 0.41 electrons, and the two across it 0.43 each on average; Al2's p orbital along the axis of Vzz holds 0.43 electrons, and the two across it 0.42 each on average. These counts move charge from anions to cations, so they compare only between sites with like neighbours, and to about 0.03 electron. In our tests an imbalance of under 0.2 electron followed the gradient poorly.", "Where the asymmetry is near 1, Vzz's sign and axis say little."]}, "run_times": {"this_property": ["r²SCAN+rVV10 single point with electric field gradients (49 atoms, 96 k-points): 35 s on 16 vCPUs (AMD EPYC).", "r²SCAN+rVV10 single point (49 atoms, 96 k-points): 56 s on 16 vCPUs (AMD EPYC).", "Together these used 24 vCPU-minutes."]}}